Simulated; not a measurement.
{"formula": "Au3InSn", "space_group": "Pmmn", "property": "plasma frequency and Fermi velocity", "method": {"name": "r²SCAN", "program": "The DFT code and BoltzTraP2 26.3.1", "known_error": "In our tests on 28 metals, its plasma frequencies missed the measured ones by 13% in the median and were mostly too high, most of all in the magnets Fe and FeSn, at 1.7 and 2.6 times the measured."}, "notes": ["BoltzTraP2 interpolated the bands from 2940 irreducible k-points. The sums over the Fermi surface are at 300 K, without spin–orbit coupling. The plasma frequency is Drude's, unscreened. All electrons are taken to have one mean free path λ, which isn't calculated. Correlations that make electrons heavier are left out."], "values": {"plasma_frequency_eV": 6.31, "rms_fermi_velocity_1e5_m_per_s": 9.25, "resistivity_times_mean_free_path_1e-16_ohm_m2": 12.2, "lowest_plasma_frequency_eV": 5.95, "highest_plasma_frequency_eV": 6.64, "resistivity_times_mean_free_path_along_best_axis_1e-16_ohm_m2": 11.2, "resistivity_times_mean_free_path_along_worst_axis_1e-16_ohm_m2": 14.1}, "structure": {"origin_choice": 2, "cell": {"a": 3.899, "b": 5.632, "c": 9.681}, "sites": [["Au", "2a", 0.25, 0.25, 0.1194], ["Au", "4e", 0.25, 0.0026, 0.7027], ["In", "2a", 0.25, 0.25, 0.4531], ["Sn", "2b", 0.25, 0.75, 0.0937]], "relaxed_in": "r²SCAN", "starting_structure": "a calculated one from the Alexandria database"}, "ground_state": {"method": "r²SCAN", "program": "dft", "energy_above_hull_meV_per_atom": 26, "magnetic_order": "none"}, "notes_on_the_results": {"notes": ["The plasma frequency is 6.64 eV along a, 6.31 along b and 5.95 along c, with a root mean square of 6.31. On their own k-mesh, these sums have 0.38 states per eV and atom at the Fermi level.", "The resistivity times λ is 11.2 × 10⁻¹⁶ Ω m² along b, 11.6 along a and 14.1 along c, with a harmonic mean of 12.2."]}, "run_times": {"this_property": ["r²SCAN single point with band energies, 12 runs (10 atoms, 210 k-points): from 9 s (bands at 72 k-points) to 34 s (bands at 320 k-points) on 16 vCPUs, summing to 4.7 min.", "BoltzTraP2, band interpolation and Boltzmann transport, 5 runs (10 atoms): from 11 s (6 bands, 72 irreducible k-points) to 65 s (7 bands, 2,940 irreducible k-points) on 4 vCPUs (Intel Xeon), summing to 2.0 min.", "Together these used 84 vCPU-minutes."]}}